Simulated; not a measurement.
{"material": "SrPdSi", "space_group": "P2_13 (198)", "method": "Plane-wave PAW DFT in our DFT code, on a perfect, fully ordered crystal, which may really be disordered, or stable only at another pressure or temperature. The main method, r²SCAN, relaxed it at 0 K within its space group, and searched its primitive cell for a lower electronic or magnetic state. Its Fermi surface is in r²SCAN, PBEsol, LAK (the meta-GGA of Lebeda, Aschebrock and Kümmel), HSE06 and r²SCAN with spin–orbit coupling, all from that structure and any moments, with no further search. Spin–orbit coupling is left out unless it's named. The interpolated bands were cut into sheets at a row of energies, for a thermal mean at 295 K, and Chambers's formula was summed over the electrons' semiclassical orbits on them, without magnetic breakdown. Except in any section on phonons, the scattering isn't calculated. Every state is assumed to have either the same mean free path λ or the same relaxation time, whose size then cancels from the weak-field Hall coefficient.", "definitions": "The Hall tensor R is that of E = (R B) × J, and is negative for electrons. Its mean is a third of its trace. The Hall density is 1/|eR|, from that mean, and counts the carriers only for a single round pocket. ρλ is the resistivity times an equal path, and its mean is that of the mean conductivity. The Hall mobility is the size of the mean R over the mean resistivity, so in an anisotropic metal it mixes directions. It's left out where the anisotropy is extreme, or puts it above the mobility for every choice of axes. The ballistic conductance is per area of the named plane. x lies along a, y in the plane of a and b, and z at right angles to both.", "tests": "Our tests, as shares of a Hall tensor's largest component (or of 0.5e-10 m³/C, if that is more), for assumed scattering: in the main method, finer meshes and sheets moved about 4,000 metals' tensors at 0 K by a median 0.3%, about one in 100 by over 10%, and the worst by 56%. Our own sum over the triangles stands in for the orbits where the usual sheets failed, where ρλ differs over tenfold between directions, or where the tensors at 0 and 295 K lie very far apart. In PBEsol, VASP with BoltzTraP2 repeated 131 cells of up to 8 atoms within a median 2.5% for equal paths and 5% for equal times, though a tenth were over about 20% off, and the worst 73%. The finer settings moved the mean transverse magnetoresistance at 100 T nm by a median 0.3% of itself and up to 20%, where it's over 0.001%. HSE06's k-mesh is twice as coarse as the others', and neither it nor the phonons' meshes were tested.", "lab_check": "Our Hall coefficients missed their lab check, which was fixed beforehand for equal paths. In 15 nonmagnetic compounds at room temperature, two of them silicides and none an aluminide, the main method's differed from the measured ones by a median 59%, with one sign wrong, and 5 of 14 elements' signs were wrong too. For equal times the compounds' differed by 57%, with no sign wrong. With the phonons' own scattering they differed by 39%, with no sign wrong, in the 14 that gave a value. Most of the measurements are of films or were read off figures, and three doubtful ones were left out. Other studies of three of our worst misses, which we looked for only afterwards, differ from those used by up to tenfold and lie nearer to ours, so these figures may overstate our errors up to twofold.", "with_the_phonons'_scattering": "Its phonons weren't calculated, so its stability is unchecked too.", "Hall_coefficient_at_295_K_for_assumed_scattering_1e-10_m3_C": {"r²SCAN": {"equal_mean_free_paths": 11.5, "equal_relaxation_times": 13.0}, "PBEsol": {"equal_mean_free_paths": 11.4, "equal_relaxation_times": 12.5}, "LAK": {"equal_mean_free_paths": 11.8, "equal_relaxation_times": 13.2}, "HSE06": {"equal_mean_free_paths": 11.7, "equal_relaxation_times": 13.3}, "r²SCAN with spin–orbit coupling": {"equal_mean_free_paths": 11.5, "equal_relaxation_times": 12.8}}, "its_mean_for_equal_paths": {"sign": "All 5 methods with a value have it positive, though they share that assumption.", "range_across_methods_1e-10_m3_C": 0.4, "as_percent_of_their_mean_size": 3.5}, "from_that_mean": {"r²SCAN": {"sign": "as of holes", "Hall_density_1e22_per_cm3": 0.542, "Hall_density_per_atom": 0.125, "Hall_mobility_for_each_nm_of_path_cm2_V_s": 2.8}, "PBEsol": {"sign": "as of holes", "Hall_density_1e22_per_cm3": 0.55, "Hall_density_per_atom": 0.127, "Hall_mobility_for_each_nm_of_path_cm2_V_s": 2.75}, "LAK": {"sign": "as of holes", "Hall_density_1e22_per_cm3": 0.529, "Hall_density_per_atom": 0.122, "Hall_mobility_for_each_nm_of_path_cm2_V_s": 2.84}, "HSE06": {"sign": "as of holes", "Hall_density_1e22_per_cm3": 0.533, "Hall_density_per_atom": 0.123, "Hall_mobility_for_each_nm_of_path_cm2_V_s": 2.85}, "r²SCAN with spin–orbit coupling": {"sign": "as of holes", "Hall_density_1e22_per_cm3": 0.544, "Hall_density_per_atom": 0.126, "Hall_mobility_for_each_nm_of_path_cm2_V_s": 2.77}}, "by_band_in_r²SCAN_for_equal_paths": {"about": "The bands near the Fermi level, upwards in energy, but for those with next to no part. Two that a screw axis sticks together on a face of the zone count as one.", "bands": [{"percent_of_the_conductivity": 16.7, "part_of_the_mean_Hall_coefficient_1e-10_m3_C": 6.76}, {"percent_of_the_conductivity": 44.8, "part_of_the_mean_Hall_coefficient_1e-10_m3_C": 12.1}, {"percent_of_the_conductivity": 38.6, "part_of_the_mean_Hall_coefficient_1e-10_m3_C": -7.31}]}, "magnetoresistance": {"about": "The rise of the resistivity in a field, in % and to no finer than 0.001, for equal paths. It depends only on the field times the path. A mean is over fields and currents along x, y and z. These values have no lab check.", "transverse_mean": {"r²SCAN": {"100 T nm": 0.86, "1000 T nm": 43.0}, "PBEsol": {"100 T nm": 0.89, "1000 T nm": 43.0}, "LAK": {"100 T nm": 0.85, "1000 T nm": 44.0}, "HSE06": {"100 T nm": 0.94, "1000 T nm": 44.0}, "r²SCAN with spin–orbit coupling": {"100 T nm": 1.2, "1000 T nm": 46.0}}, "longitudinal_mean": {"r²SCAN": {"100 T nm": 0.34, "1000 T nm": 8.7}, "PBEsol": {"100 T nm": 0.36, "1000 T nm": 8.1}, "LAK": {"100 T nm": 0.32, "1000 T nm": 8.8}, "HSE06": {"100 T nm": 0.45, "1000 T nm": 10.0}, "r²SCAN with spin–orbit coupling": {"100 T nm": 0.33, "1000 T nm": 5.0}}}, "Fermi_surface": {"r²SCAN": {"rho_lambda_1e-16_ohm_m2": 41.1, "mean_speed_1e5_m_s": 5.51, "ballistic_conductance_1e15_S_m2": {"(001)": 0.173, "(110)": 0.184, "(111)": 0.19}}, "PBEsol": {"rho_lambda_1e-16_ohm_m2": 41.3, "mean_speed_1e5_m_s": 5.16, "ballistic_conductance_1e15_S_m2": {"(001)": 0.173, "(110)": 0.184, "(111)": 0.189}}, "LAK": {"rho_lambda_1e-16_ohm_m2": 41.5, "mean_speed_1e5_m_s": 5.51, "ballistic_conductance_1e15_S_m2": {"(001)": 0.172, "(110)": 0.182, "(111)": 0.188}}, "HSE06": {"rho_lambda_1e-16_ohm_m2": 41.1, "mean_speed_1e5_m_s": 6.29, "ballistic_conductance_1e15_S_m2": {"(001)": 0.173, "(110)": 0.185, "(111)": 0.19}}, "r²SCAN with spin–orbit coupling": {"rho_lambda_1e-16_ohm_m2": 41.3, "mean_speed_1e5_m_s": 5.46, "ballistic_conductance_1e15_S_m2": {"(001)": 0.171, "(110)": 0.183, "(111)": 0.189}}}, "at_0_K": {"Hall_coefficient_1e-10_m3_C": {"r²SCAN": {"equal_mean_free_paths": 11.6, "equal_relaxation_times": 13.0}, "PBEsol": {"equal_mean_free_paths": 11.5, "equal_relaxation_times": 12.6}, "LAK": {"equal_mean_free_paths": 11.9, "equal_relaxation_times": 13.3}, "HSE06": {"equal_mean_free_paths": 11.8, "equal_relaxation_times": 13.4}, "r²SCAN with spin–orbit coupling": {"equal_mean_free_paths": 11.6, "equal_relaxation_times": 12.9}}, "largest_change_of_a_component_with_finer_meshes_and_sheets_in_r²SCAN": {"equal_mean_free_paths": {"1e-10_m3_C": 0.019, "percent_of_the_largest_component": 0.2}, "equal_relaxation_times": {"1e-10_m3_C": 0.026, "percent_of_the_largest_component": 0.2}}}, "copper_calculated_likewise": {"Hall_coefficient_at_295_K_1e-10_m3_C": {"with_the_phonons'_scattering": {"r²SCAN": -0.399, "PBEsol": -0.389, "RPBE": -0.477}, "equal_mean_free_paths": {"r²SCAN": -0.357, "PBEsol": -0.358, "LAK": -0.35, "HSE06": -0.375}, "equal_relaxation_times": {"r²SCAN": -0.452, "PBEsol": -0.453, "LAK": -0.444, "HSE06": -0.472}}, "transverse_magnetoresistance_at_100_T_nm_percent": {"r²SCAN": 0.027, "PBEsol": 0.027, "LAK": 0.027, "HSE06": 0.028}}, "structure_in_r²SCAN": {"conventional_cell": {"lengths_A": [6.5268, 6.5268, 6.5268], "angles_deg": [90.0, 90.0, 90.0]}, "primitive_vectors_A": [[6.5268, 0.0, 0.0], [0.0, 6.5268, 0.0], [0.0, 0.0, 6.5268]], "fractional_sites": [["Sr", 0.1196, 0.1196, 0.1196], ["Sr", 0.3804, 0.8804, 0.6196], ["Sr", 0.8804, 0.6196, 0.3804], ["Sr", 0.6196, 0.3804, 0.8804], ["Pd", 0.8404, 0.8404, 0.8404], ["Pd", 0.6596, 0.1596, 0.3404], ["Pd", 0.1596, 0.3404, 0.6596], ["Pd", 0.3404, 0.6596, 0.1596], ["Si", 0.4114, 0.4114, 0.4114], ["Si", 0.0886, 0.5886, 0.9114], ["Si", 0.5886, 0.9114, 0.0886], ["Si", 0.9114, 0.0886, 0.5886]]}, "run_times": ["r²SCAN relaxation of the crystal, with a search for lower electronic states, in our DFT code (12 atoms): 86 s on 32 vCPUs (AMD EPYC 9755).", "r²SCAN Fermi sheets at 295 K, with their orbits in a magnetic field, in our DFT code (12 atoms): 31 s on 16 vCPUs (AMD EPYC).", "r²SCAN Fermi sheets at 0 K, with their orbits in a magnetic field, in our DFT code, 2 runs (12 atoms): 15 to 29 s each on 16 vCPUs (AMD EPYC).", "PBEsol Fermi sheets at 295 K, with their orbits in a magnetic field, in our DFT code (12 atoms): 23 s on 16 vCPUs (AMD EPYC).", "PBEsol Fermi sheets at 0 K, with their orbits in a magnetic field, in our DFT code (12 atoms): 14 s on 16 vCPUs (Intel Xeon).", "LAK Fermi sheets at 295 K, with their orbits in a magnetic field, in our DFT code (12 atoms): 31 s on 16 vCPUs (Intel Xeon).", "LAK Fermi sheets at 0 K, with their orbits in a magnetic field, in our DFT code (12 atoms): 40 s on 16 vCPUs (Intel Xeon).", "HSE06 Fermi sheets at 295 K, with their orbits in a magnetic field, in our DFT code (12 atoms): 104 s on 16 vCPUs (Intel Xeon).", "HSE06 Fermi sheets at 0 K, with their orbits in a magnetic field, in our DFT code (12 atoms): 130 s on 16 vCPUs (Intel Xeon).", "r²SCAN with spin–orbit coupling Fermi sheets at 295 K, with their orbits in a magnetic field, in our DFT code (12 atoms): 78 s on 16 vCPUs (AMD EPYC).", "r²SCAN with spin–orbit coupling Fermi sheets at 0 K, with their orbits in a magnetic field, in our DFT code (12 atoms): 107 s on 16 vCPUs (Intel Xeon)."]}